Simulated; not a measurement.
{"formula": "SrHf4(AsO4)6", "space_group": "R-3", "property": "surface energy and band edges", "of": {"face": "(0 1 -1 2)", "termination": "As, with O at 0.43 Å beneath it as cut"}, "method": {"name": "r²SCAN on a slab, with HSE06 for the band edges that are marked so", "program": "dft", "known_error": "In our tests on ten faces, ionisation energies were on average 0.4 eV off in HSE06 and 0.8 in r²SCAN, and up to 1.1 and 1.7 too low (MgO), and seven faces' affinities 0.3 and 0.4 eV off on average, and up to 0.9 and 1.2; the surface energy is untested."}, "notes": ["The band edges are the crystal's own, and leave out the face's states in the gap.", "The cut parts a slightly buckled plane of atoms, and a face that ends in the whole plane can have very different values.", "The slab is bare and stoichiometric. A learned potential (PET-OMat) chose its cut and starting positions, from which r²SCAN relaxed it, with its middle held. A reconstruction may have been missed.", "The values leave out spin–orbit coupling.", "The remaining notes are on the crystal's structure and ground state.", "The gap in r²SCAN is typically 20 to 30% too narrow, by our tests."], "caution": "Some of these results are doubtful; see the notes after them.", "values": {"surface_energy_J_per_m2": 1.46, "ionisation_energy_eV": 8.11, "electron_affinity_eV": 2.84, "ionisation_energy_hse06_eV": 8.93, "electron_affinity_hse06_eV": 2.45, "gap_at_face_eV": 4.02, "filled_surface_states_above_valence_top_eV": 1.03, "empty_surface_states_below_conduction_bottom_eV": 0.22, "tensile_surface_stress_averaged_over_directions_N_per_m": 1.2, "outer_atoms_move_out_from_slab_middle_A": {"As": -0.09}}, "structure": {"cell": {"a": 8.931, "c": 23.975}, "sites": [["Sr", "3a", 0, 0, 0], ["Hf", "6c", 0, 0, 0.1466], ["Hf", "6c", 0, 0, 0.3553], ["As", "18f", 0.0058, 0.2863, 0.748], ["O", "18f", 0.0044, 0.8119, 0.1914], ["O", "18f", 0.0148, 0.182, 0.0866], ["O", "18f", 0.0746, 0.2184, 0.4012], ["O", "18f", 0.0819, 0.2162, 0.6963]], "relaxed_in": "r²SCAN", "starting_structure": "a guess, made by putting other elements into another crystal's structure, and relaxing or resizing it with learned potentials", "slab": {"atoms": 105, "thickness_A": 19.5, "surface_cell": {"a": 8.93, "b": 9.51, "gamma": 90.0}}}, "ground_state": {"method": "r²SCAN", "program": "dft", "energy_above_hull_meV_per_atom": 0, "magnetic_order": "none"}, "notes_on_the_results": {"notes": ["Relaxing forms new O–O bonds of 1.49 Å.", "It moves O atoms by up to 2.4 Å, so the values are of a face that has rearranged, and may no longer end as it was cut.", "The face's states suggest that broken As–O bonds are left dangling, and a face that rebonds can have a far lower energy and other band edges.", "The cut breaks 4.7 As–O (1.67 Å) and 4.7 Hf–O (2.01 to 2.09 Å) bonds per nm², for the two new faces together.", "Another cut of this face, which the learned potential puts about as low or lower, wasn't calculated to the end or failed a check."]}, "run_times": {"this_property": ["The learned potential PET-OMat, first guess at the structure, which DFT may not use (35 atoms): 10 s on 4 vCPUs (AMD EPYC).", "The learned potential PET-OMat, screening and relaxations of candidate slabs, 4 runs: from 98 s (at most 128 atoms, 1 face) to 18 min (at most 128 atoms, 9 faces) on 16 vCPUs (AMD EPYC), summing to 34 min.", "r²SCAN relaxation in a fixed cell, 6 runs (4 k-points, cell with vacuum): from 20 s (70 atoms, 6 steps) to 4.2 min (175 atoms, 7 steps) on 16 vCPUs, summing to 11 min.", "r²SCAN single point, 17 runs: from 10 s (35 atoms, 36 k-points) to 17 min (105 atoms, 42 k-points, cell with vacuum) on 16 vCPUs, summing to 49 min.", "r²SCAN single point with band energies, 3 runs (cell with vacuum): from 79 s (105 atoms, 9 k-points, bands at 8 k-points) to 4.3 min (105 atoms, 9 k-points, bands at 17 k-points) on 16 vCPUs, summing to 9.8 min.", "r²SCAN single point with band energies (35 atoms, 16 k-points, bands at 1 k-point): 11 s on 4 vCPUs (Intel Xeon).", "HSE06 single point with band energies (35 atoms, 16 k-points, bands at 2 k-points): 77 s on 16 vCPUs (Intel Xeon).", "HSE06 single point, 3 runs (cell with vacuum): from 2.5 min to 3.7 min (both of those: 70 atoms, 4 k-points) on 16 vCPUs (Intel Xeon), summing to 9.5 min.", "Together these used 30 vCPU-hours.", "These runs were for 5 cuts of its faces together."]}}